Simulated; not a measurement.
{"film": "amorphous In–Ga–Zn oxide (In:Ga:Zn = 3:1:1)", "defect": "an oxygen vacancy", "method": "Plane-wave PAW DFT in VASP 6.6.1, with the potentials In_d, Ga_d_GW, Zn, O and H, at 450 eV, in a periodic amorphous cell of about 72 metal atoms, made self-consistent at the one k-point (¼, ¼, ¼). Each run begins with a rough one in PBEsol, which in a charged cell gives a BRMIX warning, as it starts from neutral atoms. Every run is a single point at a structure that r²SCAN relaxed in our DFT code, in a cell that a learned potential had quenched. A defect's structure is a minimum from a search about one site. It needn't be the lowest there, nor its charge the stable one. The cell has one defect for about 100 O, and a uniform background cancels any charge. Its O are matched to the perfect film's by the least movement, which also names any vacant site, and a distance from the defect is from the nearest of that site and its H. r²SCAN and LAK are meta-GGAs, and HSE06 is a screened hybrid. A quadrupole coupling, as NMR sees it, is C_Q = eQV_zz/h, where V_zz is the largest principal value in size of the electric field gradient at the nucleus, with the atoms at rest and no spin. η is that tensor's asymmetry, from 0 to 1, and near 1 the sign of C_Q means little. Q is 2.85783 for ²H, −25.58 for ¹⁷O, 772 for ¹¹⁵In, 107 for ⁷¹Ga and 122 for ⁶⁷Zn, in mb (Pyykkö, Mol. Phys. 116, 1328, 2018), the last good to 8%. The cores are frozen, so their polarisation is left out. The atoms described are any H, any hydroxyl's O, the nearest metal to any H on metal and, where electrons are trapped, the nearby metal or pair of metals whose spheres gain most s electrons in r²SCAN. Beside an H, those must also match the metals that hold the electrons in our DFT code. If that leaves no O or no metal, the most changed one is added, which is that within 4 Å whose 1s level the defect moves most, up or down. In, Ga and Zn count as bonded to O within 2.65, 2.35 and 2.5 Å, and to H within 2.45, 2.2 and 2.25, and H to O within 1.3.", "film's_making": "The film is modelled by 8 cubic, periodic and stoichiometric cells of 168 atoms, with no surface and no hydrogen of their own. A learned potential cooled each from a melt, at 10 K/ps from 1,900 to 700 K, at no pressure. r²SCAN relaxed the cells to zero pressure, though a cube keeps a shear stress of about 1 GPa, and aged them: it put a vacancy (neutral, and +2) or a proton at each O, or a hydride beside each metal atom, relaxed, undid that and relaxed again, and kept any form that was over 0.04 eV lower with no O–O or metal–metal bond. A wider search can still find lower ones. A sputtered or ALD film isn't made so, and its structure may differ.", "known_errors": "Against PySCF's r²SCAN with all electrons in 11 small molecules, the gradients at In, Ga and Zn were on average 10 to 12% too small with the usual potentials, and 2 to 4% with semicore ones, which free the next s and p shells. With either they were about 4% too small at O, and 3% too large at H. In four cells of amorphous InGaZnO₄, semicore potentials raised In's by 10%, Ga's by 9% and Zn's by 4%. No value here is corrected for that. In five defects' cells with the usual potentials, a cutoff of 600 eV or four k-points moved an element's in r²SCAN by under 1% on average. No larger cell was tried, and no second code has repeated a film.", "lab_check": "Against seven measured couplings of Zn, Ga and O in crystalline oxides and hydroxides, r²SCAN's median miss was 20%, which misses our bar of 15%, LAK's 20% and HSE06's 18%. r²SCAN's were 20 to 26% too small at three Ga, 43% at the one Zn, and up to 17% too large at three O. With semicore potentials, which we tried afterwards, its median miss was 18%. We found none at In or H, or in a film.", "series": "Quadrupole couplings: oxygen vacancies in amorphous In–Ga–Zn oxide (In:Ga:Zn = 3:1:1)", "cell": {"name": "cell 6, site 158", "atoms_with_no_defect": "In42 Ga14 Zn14 O98", "side_Å": 13.04, "film's_density_g/cm³": 6.27}, "charge": "0", "metals_about_the_vacant_site_in_the_perfect_film": "In2Ga", "atoms_within_4_Å_of_the_defect_or_described_below,_by_their_numbers_in_this_cell,_xyz_in_Å": "the vacant site: 0.00 0.00 0.00; In 39: 1.09 -0.28 -1.17; Ga 53: 0.66 1.05 1.20; In 12: -0.20 -2.03 0.91; O 161: -1.35 0.58 -2.05; O 127: -0.89 1.11 2.22; O 118: 1.74 -2.10 0.22; O 129: -2.20 -1.68 0.45; O 154: 1.13 2.75 0.72; O 82: 2.27 0.57 1.99; In 17: -2.65 -0.79 -1.36; O 90: 1.12 -2.08 -2.28; O 126: 3.05 0.83 -0.91; O 140: 1.31 0.64 -3.08; Zn 57: 3.03 -1.12 1.23; In 40: -2.21 2.40 -1.32; Ga 47: -2.19 2.32 1.67; O 164: -3.30 1.52 0.39; O 72: -0.30 -2.27 2.93; Zn 56: 2.99 2.44 0.28; O 146: -1.62 3.59 0.37; O 79: -0.50 -3.93 -0.14", "nuclei": [{"nucleus": "¹⁷O of atom 161", "is": "the most changed O within 4 Å", "neighbours_(and_how_many_O_each_metal_has)": "In at 2.01 Å (4 O), In at 2.14 Å (5 O), In at 2.24 Å (6 O)", "from_the_defect_Å": 2.52, "in_the_perfect_film": "In at 1.99 Å (4 O), In at 2.12 Å (5 O), In at 2.13 Å (6 O)", "moved_from_there_Å": 0.65, "in_the_perfect_film_in_r²SCAN": {"C_Q_MHz": 4.62, "η": 0.97}, "C_Q_MHz": {"r²SCAN": -2.97, "LAK": 2.67, "HSE06": 3.28}, "η": {"r²SCAN": 0.99, "LAK": 0.99, "HSE06": 0.98}}, {"nucleus": "¹¹⁵In of atom 39", "is": "a metal with a share of the trapped electrons", "neighbours": "O at 2.12, 2.13, 2.27 and 2.38 Å; nearest metal Ga at 2.76 Å", "from_the_defect_Å": 1.62, "in_the_perfect_film": "O at 2.07, 2.09, 2.10, 2.12 and 2.20 Å; nearest metal Zn at 3.06 Å", "moved_from_there_Å": 0.5, "s_electrons_gained_in_r²SCAN": 0.08, "in_the_perfect_film_in_r²SCAN": {"C_Q_MHz": 220, "η": 0.11}, "C_Q_MHz": {"r²SCAN": 307, "LAK": -310, "HSE06": 324}, "η": {"r²SCAN": 0.94, "LAK": 0.99, "HSE06": 0.99}}, {"nucleus": "⁷¹Ga of atom 53", "is": "a metal with a share of the trapped electrons", "neighbours": "O at 1.83, 1.86 and 1.86 Å; nearest metal In at 2.76 Å", "from_the_defect_Å": 1.73, "in_the_perfect_film": "O at 1.81, 1.84, 1.84 and 1.87 Å; nearest metal Zn at 2.92 Å", "moved_from_there_Å": 0.18, "s_electrons_gained_in_r²SCAN": 0.06, "in_the_perfect_film_in_r²SCAN": {"C_Q_MHz": 12.9, "η": 0.79}, "C_Q_MHz": {"r²SCAN": 11.8, "LAK": 10.9, "HSE06": 12.4}, "η": {"r²SCAN": 0.32, "LAK": 0.31, "HSE06": 0.32}}], "other_atoms_within_4_Å": {"columns": "the atom (and its neighbours), its distance from the defect in Å, C_Q in MHz in the perfect film in r²SCAN, the same here in r²SCAN, LAK and HSE06, and η here in r²SCAN", "rows": ["In 12 (4 O, was 5 O) 2.24 152 282 277 297 0.59", "O 127 (Ga2Zn) 2.64 6.00 5.78 5.41 5.99 0.32", "O 118 (In3Zn) 2.74 2.47 3.84 3.56 4.04 0.64", "O 129 (In3) 2.81 5.47 5.83 5.39 6.03 0.10", "O 154 (InGaZn) 3.06 4.57 4.51 4.08 4.81 0.66", "O 82 (InGaZn) 3.07 4.57 4.15 3.95 4.30 0.95", "In 17 (4 O) 3.08 -276 204 200 217 0.26", "O 90 (In3) 3.28 3.72 4.21 3.74 4.54 0.60", "O 126 (In3Zn) 3.29 -1.88 -1.67 -1.57 -1.77 0.37", "O 140 (In4) 3.41 2.66 1.56 -1.38 1.73 0.91", "Zn 57 (4 O) 3.46 20.1 22.8 23.2 23.3 0.62", "In 40 (5 O) 3.52 243 -232 -229 -248 0.38", "Ga 47 (4 O) 3.60 16.8 16.8 16.8 17.5 0.63", "O 164 (In2Ga) 3.65 3.61 3.54 3.29 3.66 0.58", "O 72 (In2Ga) 3.71 5.15 5.04 4.61 5.30 0.62", "Zn 56 (4 O) 3.88 22.7 22.0 22.3 22.5 0.63", "O 146 (In2GaZn) 3.95 1.95 2.06 1.92 2.18 0.93", "O 79 (InGa2) 3.96 3.38 3.46 3.25 3.58 0.52"]}, "run_times": ["r²SCAN ground state, with core levels and field gradients, in VASP, 2 runs (167 to 168 atoms): 889 to 988 s each on 16 vCPUs (Intel Xeon).", "LAK ground state, with core levels and field gradients, in VASP (167 atoms): 1,118 s on 16 vCPUs (Intel Xeon).", "HSE06 ground state, with core levels and field gradients, in VASP (167 atoms): 4,966 s on 16 vCPUs (AMD EPYC)."]}